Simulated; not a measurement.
{"formula": "CdF2", "space_group": "Fm-3m", "property": "the elastic constants, and the bulk, shear and Young's moduli", "method": {"name": "small strains, starting from the crystal as relaxed in BLYP", "program": "our DFT code", "run_in": "BLYP", "as_run": ["Our DFT code strained the relaxed crystal, in BLYP."], "in_general": "The cell is strained slightly along each independent direction, its atoms are relaxed, and the elastic constants are read from the stresses, in the ground state's own method and magnetic order. The moduli are Hill's means for a dense polycrystal at 0 K. They say how a perfect crystal gives at first, and nothing of when it yields or breaks. Our DFT code, VASP or ABINIT gives the forces and stresses, and our own scripts fit the constants to them. Outside our DFT code they also relax the atoms, and they correct VASP's stress for its cutoff."}, "notes": ["Our DFT code strained the relaxed crystal, in BLYP."], "caution": "Some of these results are doubtful; see the notes after them.", "values": {"bulk_modulus_in_GPa": 89, "shear_modulus_in_GPa": 25, "Young's_modulus_in_GPa": 69}, "structure": {"cell": {"a": 5.533}, "sites": [["Cd", "4a", 0, 0, 0], ["F", "8c", 0.25, 0.25, 0.25]], "relaxed_in": "BLYP", "starting_structure": "a measured one from the Crystallography Open Database"}, "notes_on_the_results": {"notes": ["Elastic constants in GPa (atoms relaxed under strains of about 1%): C₁₁ = 158, C₁₂ = 54.5, C₄₄ = 14.6.", "A polycrystal, by Hill's mean: bulk modulus 88.9 GPa, shear modulus 25.0 GPa, Young's modulus 68.5 GPa, Poisson's ratio 0.37. The crystal is so anisotropic that the mean is only a rough guide, since Reuss's and Voigt's bounds put the shear modulus between 20.5 and 29.4 GPa."]}, "run_times": {"this_calculation": ["Our DFT code, BLYP relaxation in a fixed cell for the elastic constants, 2 runs (3 atoms, 432 k-points, 3 steps): 3 s each on 4 vCPUs (Intel Xeon)."]}}